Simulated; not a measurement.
{"formula": "BaRuO3", "space_group": "P6_3/mmc", "property": "dilute substitutional solute", "of": {"solute": "Co"}, "method": {"name": "r²SCAN supercell, relaxed in a fixed cell and corrected for its strain", "program": "dft", "known_error": "In pure non-magnetic metals, plain r²SCAN missed 22 measured heats of solution by 0.13 eV on average and up to 0.5, 32 changes of volume by 0.6 Å³ and up to 3.8, with transition metals' the worst, and 18 bindings with a vacancy by 0.07 eV and up to 0.2, and all three heats at saturation were 0.3 to 0.7 eV too high; no compound was checked; no magnet was checked in this functional."}, "notes": ["Those differ slightly, which adds to the error of any difference between the runs, and can by itself fail a check.", "One atom of Co took the place of one of Ru or Ba or O in an antiferromagnetic supercell of 60 atoms that repeats every 9.5 Å, and the atoms were relaxed in the fixed cell. Each of five unlike sites was calculated.", "An element's sites are numbered in the order in which the structure lists them.", "The remaining notes are on the crystal's structure and ground state.", "Without a U, r²SCAN can turn an insulating oxide or halide with moments into a metal.", "r²SCAN can give a metal moments that are too large, or that the real one lacks, and can choose the wrong order."], "caution": "The crystal's structure or ground state is in some doubt; see the notes after the results.", "structure": {"cell": {"a": 5.748, "c": 9.539}, "sites": [["Ba", "2a", 0, 0, 0], ["Ba", "2c", "1/3", "2/3", 0.25], ["Ru", "4f", "1/3", "2/3", 0.6152], ["O", "6g", 0.5, 0, 0], ["O", "6h", 0.821, 0.642, 0.25]], "relaxed_in": "r²SCAN", "starting_structure": "a calculated one from the Materials Project"}, "values": {"replaces": "Ru", "heat_of_solution_from_its_element_eV": -1.89, "chemical_potential_of_the_replaced_atom_for_that_heat_from_its_element_eV": -1.73, "heat_of_solution_at_saturation_eV": 0.48, "change_of_volume_Å3_per_solute_atom": -3.3}, "ground_state": {"method": "r²SCAN", "program": "dft", "energy_above_hull_meV_per_atom": 0, "magnetic_order": "antiferromagnetic"}, "notes_on_the_results": {"notes": ["Its heat of solution on Ru is −1.89 eV, counted from ferromagnetic fcc Co (space group Fm-3m, lower in r²SCAN than its usual form), so dissolving it gives off heat. That is for the growth of the host that favours the solute most, with a chemical potential, counted from the element at 0 K, of −1.73 eV for Ru, in equilibrium with O₂ gas at 1000 K and 1 bar and solid Ba₅Ru₃O₁₂ (structure by analogy). The heat would be 1.18 eV on Ba1, 1.69 eV on Ba2, 2.97 eV on O2 and 4.30 eV on O1, in the growth that favours each. So those differences needn't be site preferences. The Co prefers the site of Ru to that of Ba1 by 3.34 eV where the host is grown poorest in Ru, the site of Ru to that of Ba1 by 2.80 eV where it is poorest in Ba, and the site of Ru to that of Ba1 by 2.81 eV where it is poorest in O. At saturation the heat on Ru is 0.48 eV, with chemical potentials, counted from the elements at 0 K, of −2.02 eV for Co and −1.38 eV for Ru, in equilibrium with solid Ba₃CoRu₂O₉ from the Materials Project. The higher the heat at saturation, the less dissolves. r²SCAN puts the magnetic metal Co too low in energy beside many of its compounds, so a heat that is counted from it may be some tenths of an eV too high, above all where the solute loses its moment.", "With the Co on Ru, relaxing moves the nearest atoms: 6 O by up to 0.12 Å inwards. The Co ends 0.04 Å off the site, and as nearest neighbours has 6 O at 1.91 to 1.97 Å. By the cell's stress and the host's bulk modulus, each atom of Co would shrink the crystal by 3.3 Å³, or 24% of a mean atom's volume. The Co itself has next to no moment. The cell has a net moment of 0.40 μB.", "On Ba1 the Co would change the volume by +2.2 Å³, ends 1.64 Å off the site, has a moment of 2.23 μB, and has 3 O at 1.87 Å. On Ba2 it would change the volume by −2.3 Å³, ends 1.03 Å off the site, has a moment of 2.25 μB, and has 3 O at 2.01 Å. On O2 it would change the volume by +4.0 Å³, ends 1.12 Å off the site, has a moment of 2.07 μB, and has 2 O at 1.97 Å. On O1 it would change the volume by +9.9 Å³, ends 0.97 Å off the site, has a moment of 1.56 μB, and has 2 O at 1.96 to 2.03 Å and 2 Ru at 2.23 Å.", "No site between the atoms was calculated. Each cell was relaxed again after the Co had been pushed 0.3 Å off its place, so that no symmetry could hold it. That lowered the cell's energy by 1.81 eV for the lone Co on Ba1 and 1.59 eV for the lone Co on O1, and the results above are for those forms. A lower form may still have been missed. Zero-point motion and the entropy of vibrations are left out.", "The remaining notes are on the crystal's structure and ground state.", "The Ru ions lie on a symmetry axis and, by a rough count from the net moment, may have their d level partly filled, and no run started from a Jahn–Teller distortion that alternates from ion to ion. So r²SCAN could have missed a gap that needs such a distortion, or an order of the orbitals or charges.", "The ground state leaves out spin–orbit coupling, which is strong on Ru, and can change or remove the moments, and with them the order and any gap."]}, "run_times": {"this_property": ["Choice of a supercell: 1 s on 16 vCPUs (AMD EPYC).", "r²SCAN single point (20 atoms, 648 k-points, spin-polarised): 86 s on 4 vCPUs (Intel Xeon 6975P-C).", "r²SCAN single point, 19 runs (spin-polarised): from 29 s (20 atoms, 648 k-points) to 13 min (60 atoms, 6×6×6 k-mesh) on 16 vCPUs (AMD EPYC), summing to 61 min.", "r²SCAN relaxation in a fixed cell, 19 runs (60 atoms, 3×3×3 k-mesh, spin-polarised): from 38 s (5 steps) to 7.6 min (16 steps) on 16 vCPUs (AMD EPYC), summing to 52 min.", "r²SCAN single point, 4 runs (60 atoms, spin-polarised): from 1.7 min to 15 min (both of those: 3×3×3 k-mesh) on 16 vCPUs (AMD EPYC), summing to 33 min.", "Together these used 39 vCPU-hours.", "Its runs, timed or not, include those on the perfect crystal, but not any shared ones behind its elements' energies and its competing phases."]}}